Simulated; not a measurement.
{"material": "amorphous Ge₃₃Se₃₇S₃₀", "nominal_atomic_percent": {"Ge": 33.0, "S": 30.0, "Se": 37.0}, "how_its_cells_were_made": "A learned potential (a NEP) cooled 6 melts of about 100 atoms (starting temperature 1200 K) at 0.7 K/ps, under 0.3 GPa, and another, PET-MAD, annealed them. VASP, in r²SCAN+rVV10 without spin, then relaxed each glass's atoms and volume at 0 K. The melts were cooled under a load, which was chosen to bring six trial glasses near their measured densities. So fast a quench leaves more disorder than a real glass has, and the composition may really crystallise or unmix.", "cell": "Number 3 of 6. One cell's values scatter about the glass's.", "atoms_in_the_cell": {"Ge": 33, "S": 30, "Se": 37}, "structure": {"method": "A learned potential's quench, last relaxed in r²SCAN+rVV10 by our DFT code.", "cubic_cell_side_angstrom": 14.373, "positions_angstrom": {"Ge": [[12.06, 10.7, 5.29], [10.61, 7.77, 2.15], [6.38, 1.36, 2.04], [5.94, 7.63, 2.43], [0.08, 11.24, 12.92], [12.14, 1.04, 14.25], [1.46, 1.95, 6.64], [8.28, 13.99, 4.2], [4.28, 3.25, 8.44], [0.91, 3.6, 3.09], [5.43, 8.66, 10.94], [11.81, 7.11, 13.89], [12.18, 1.17, 11.32], [8.62, 5.26, 3.61], [5.43, 12.49, 10.67], [12.96, 12.3, 10.73], [2.59, 10.76, 3.22], [3.87, 3.43, 0.99], [12.69, 3.11, 8.45], [7.99, 6.61, 9.16], [5.31, 0.69, 13.41], [0.8, 8.86, 5.74], [0.96, 12.39, 6.03], [4.54, 6.78, 8.11], [12.6, 8.78, 11.06], [4.43, 6.88, 14.26], [11.03, 6.32, 8.94], [5.98, 1.56, 10.16], [9.92, 10.97, 3.24], [13.29, 4.32, 0.8], [4.08, 14.01, 7.87], [10.73, 3.51, 5.8], [10.74, 1.1, 2.88]], "S": [[1.59, 14.08, 7.49], [10.07, 6.21, 0.6], [9.19, 9.48, 1.75], [10.52, 0.63, 12.68], [3.54, 6.81, 6.07], [6.6, 6.27, 7.45], [12.14, 3.32, 10.6], [8.75, 4.4, 5.9], [12.59, 8.33, 1.22], [6.08, 3.45, 1.25], [6.52, 6.39, 4.13], [3.73, 7.44, 1.92], [1.52, 6.83, 6.48], [4.43, 8.83, 8.95], [12.99, 6.92, 9.84], [12.16, 11.03, 3.1], [13.85, 1.12, 12.78], [7.01, 7.08, 11.11], [3.85, 12.11, 9.2], [8.61, 12.61, 2.45], [11.5, 3.22, 3.79], [9.83, 10.58, 5.46], [12.32, 11.95, 12.84], [12.27, 14.11, 9.62], [10.81, 8.32, 12.29], [4.2, 13.53, 12.24], [9.64, 7.94, 8.34], [3.71, 1.43, 9.73], [6.51, 3.01, 8.56], [0.79, 12.29, 11.06]], "Se": [[13.98, 5.56, 2.74], [6.75, 6.96, 0.25], [3.5, 5.19, 9.55], [8.04, 1.91, 3.53], [4.51, 10.14, 4.46], [3.24, 3.91, 3.24], [13.46, 5.58, 13.16], [6.2, 9.99, 2.85], [12.26, 5.15, 7.13], [3.39, 1.16, 0.39], [13.01, 12.58, 6.46], [12.57, 14.03, 1.67], [0.16, 8.89, 12.45], [2.02, 10.49, 6.96], [0.67, 2.85, 8.69], [1.7, 12.92, 3.88], [6.71, 10.63, 11.35], [4.84, 14.34, 3.28], [3.64, 8.23, 12.43], [7.15, 14.33, 0.26], [3.04, 11.16, 0.92], [0.54, 2.6, 0.98], [7.11, 13.92, 9.76], [6.14, 13.77, 5.21], [11.28, 1.67, 7.23], [3.28, 4.9, 13.62], [10.37, 6.96, 4.28], [0.84, 9.16, 3.41], [10.37, 14.17, 5.16], [12.85, 8.64, 6.18], [9.42, 4.85, 9.89], [3.65, 2.76, 6.22], [6.11, 2.61, 12.22], [14.32, 2.19, 4.87], [12.25, 10.46, 9.43], [11.23, 3.18, 0.48], [0.87, 12.13, 0.59]]}}, "density": {"method": "The volume that VASP's r²SCAN+rVV10 gave after the learned potential's quench.", "known_error": "It was about 4% under the measured density in 32 chalcogenide glasses and films.", "g_per_cm3": 3.51}, "thermal_conductivity": {"method": "Calculated by the harmonic theory of Allen and Feldman, in r²SCAN+rVV10 without spin, by our plane-wave PAW DFT code. That relaxed the cell's atoms again at its volume, to 0.003 eV/Å, and found its force constants by perturbation theory, at 300 eV and Γ. They were interpolated to 4×4×4 wavevectors, with the long-ranged forces of the Born charges. A mode's diffusivity sums its couplings to the others by the heat flux, and we gave that sum's delta function a Gaussian's standard deviation of 0.5 meV, which is four spacings of the lower half of the modes. The modes have Bose–Einstein statistics, and the structure is frozen at every temperature. Anharmonicity, the long free paths of sound waves, any electrons' heat and a film's interfaces are left out.", "known_error": "It usually reads low, and it failed its check on changes. For about 35 chalcogenide glasses and films at room temperature, it gave a median of about 0.75 of the measured value, and 0.6 to 1.15 for eight in ten. Most bulk selenides read about 0.7, as did Ge₂Sb₂Te₅, the best-measured film, while one laboratory's films and two Te-rich glasses mostly read high. It followed the changes among bulk Ge–Ga–Se glasses, but among like tellurides it did worse than assuming none. Other temperatures are unchecked, and many such glasses soften or crystallise below 600 K.", "at_300_k_w_per_m_k": 0.167, "along_x_y_and_z_at_300_k_w_per_m_k": [0.142, 0.204, 0.156], "by_temperature_w_per_m_k": {"100 K": 0.142, "150 K": 0.155, "200 K": 0.162, "250 K": 0.165, "300 K": 0.167, "400 K": 0.169, "500 K": 0.17, "600 K": 0.171}}, "dielectric_response": {"method": "Perturbation theory in r²SCAN+rVV10 by our DFT code, on one shifted k-point, with the ions' part from the harmonic modes at Γ. One soft mode can dominate that part in a cell.", "known_error": "These weren't checked against measurements, and defect levels in a quenched cell's gap can inflate them. In 99 chalcogenide cells the electronic constant was a median 6% above that of a method in VASP, and the static one 9%.", "electronic_dielectric_constant": 5.57, "static_dielectric_constant": 8.23, "mean_born_charges_e": {"Ge": 2.49, "S": -1.46, "Se": -1.04}}, "run_times": ["r²SCAN+rVV10 relaxation, perturbation theory with a field and Allen–Feldman sums in our DFT code (100 atoms): 1,011 s on 16 vCPUs (AMD EPYC)."]}